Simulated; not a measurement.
{"formula": "Gd2TeI2", "space_group": "R-3m", "property": "band gap", "method": {"name": "HSE06, without phonons or spin–orbit coupling", "program": "dft", "known_error": "In our tests HSE06 left no gap in two magnets that are measured to have one of about 1 eV or more."}, "notes": ["The calculation keeps the crystal's symmetry, so it could miss a gap that needs orbitals or charges to order, or atoms to pair.", "The remaining notes are on the crystal's structure and ground state.", "Without a U, r²SCAN+rVV10 can turn an insulating oxide or halide with moments into a metal."], "caution": "The crystal's structure or ground state is in some doubt; see the notes after the results.", "structure": {"cell": {"a": 4.353, "c": 31.782}, "sites": [["Gd", "6c", 0, 0, 0.386], ["Te", "3a", 0, 0, 0], ["I", "6c", 0, 0, 0.2196]], "relaxed_in": "r²SCAN+rVV10", "starting_structure": "a calculated one from the Alexandria database"}, "values": {"band_gap_eV": 0.0}, "ground_state": {"method": "r²SCAN+rVV10", "program": "dft", "energy_above_hull_meV_per_atom": 35, "band_gap_eV": 0.0, "band_gap_with_spin_orbit_eV": 0.0, "magnetic_order": "antiferromagnetic"}, "notes_on_the_results": {"notes": ["The remaining notes are on the crystal's structure and ground state.", "In its magnetic order, a distortion strains the crystal by up to 1.9% and shifts atoms by up to 0.02 Å, which is averaged out in the structure that is given.", "r²SCAN+rVV10 can choose the wrong magnetic order in a metal."]}, "run_times": {"this_property": ["HSE06 single point with band energies (10 atoms, 50 k-points, bands at 14 k-points, spin-polarised): 1.9 min on 16 vCPUs (Intel Xeon).", "HSE06 single point with band energies (10 atoms, 50 k-points, bands at 14 k-points, spin-polarised): 95 s on 32 vCPUs (Intel Xeon).", "PBEsol+U single point, 2 runs (10 atoms, 8 k-points, spin-polarised): 9 to 11 s each on 4 vCPUs (Intel Xeon).", "PBEsol+U search for the lowest filling of the orbitals (10 atoms, 8 k-points, spin-polarised, light settings): 47 s on 4 vCPUs (Intel Xeon).", "Together these used 85 vCPU-minutes."]}}